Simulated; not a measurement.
{"material": "amorphous Ge₂₅Se₃₈Te₃₇", "nominal_atomic_percent": {"Ge": 25.0, "Se": 38.0, "Te": 37.0}, "how_its_cells_were_made": "A learned potential (a NEP) cooled 6 melts of about 100 atoms (starting temperature 1200 K) at 0.7 K/ps, under 0.3 GPa, and another, PET-MAD, annealed them. VASP, in r²SCAN+rVV10 without spin, then relaxed each glass's atoms and volume at 0 K. The melts were cooled under a load, which was chosen to bring six trial glasses near their measured densities. So fast a quench leaves more disorder than a real glass has, and the composition may really crystallise or unmix.", "cell": "Number 4 of 6. One cell's values scatter about the glass's.", "atoms_in_the_cell": {"Ge": 25, "Se": 38, "Te": 37}, "structure": {"method": "A learned potential's quench, last relaxed in r²SCAN+rVV10 by our DFT code.", "cubic_cell_side_angstrom": 14.861, "positions_angstrom": {"Ge": [[0.36, 2.66, 7.02], [3.77, 10.51, 3.88], [8.4, 13.14, 8.52], [3.5, 5.95, 14.52], [13.23, 6.94, 10.52], [7.62, 14.46, 5.38], [9.61, 12.58, 14.53], [6.21, 6.49, 7.8], [8.13, 5.94, 5.57], [4.82, 7.02, 3.8], [1.81, 14.71, 12.26], [5.56, 12.44, 6.35], [0.44, 8.16, 13.87], [13.24, 8.04, 7.12], [2.35, 2.33, 4.07], [1.7, 4.69, 9.23], [3.88, 3.07, 13.37], [3.64, 4.46, 6.52], [2.19, 11.15, 12.88], [1.06, 9.36, 9.79], [4.86, 13.86, 3.18], [11.16, 7.27, 4.41], [14.02, 2.24, 2.27], [9.11, 14.06, 11.36], [8.04, 0.62, 1.75]], "Se": [[6.24, 14.14, 1.11], [5.48, 1.5, 12.69], [5.69, 14.8, 6.75], [7.92, 1.47, 3.99], [13.54, 11.37, 5.19], [4.27, 3.94, 0.7], [5.74, 9.28, 4.11], [0.61, 3.8, 3.41], [0.23, 2.7, 9.35], [3.35, 11.83, 5.86], [7.07, 5.96, 3.47], [1.82, 9.85, 0.0], [7.8, 13.16, 13.12], [6.99, 12.37, 4.38], [13.77, 2.68, 14.84], [1.79, 9.14, 3.75], [7.04, 4.38, 7.02], [3.84, 11.92, 2.01], [9.56, 14.03, 6.64], [10.75, 0.76, 12.11], [1.25, 4.9, 6.62], [13.51, 7.31, 4.86], [7.49, 0.04, 9.84], [4.35, 3.55, 4.45], [4.18, 6.81, 6.48], [10.42, 5.43, 5.75], [11.41, 11.99, 13.04], [10.22, 9.32, 4.97], [3.32, 9.99, 9.42], [3.8, 5.18, 12.25], [2.8, 13.26, 13.86], [13.24, 6.0, 8.35], [1.74, 2.09, 13.13], [7.73, 7.96, 6.77], [0.46, 9.21, 7.49], [12.78, 5.02, 11.88], [10.14, 12.41, 9.97], [1.91, 1.1, 6.08]], "Te": [[11.86, 12.72, 3.63], [14.05, 14.7, 12.16], [10.13, 6.89, 2.04], [11.67, 2.73, 3.21], [6.76, 11.16, 8.24], [9.4, 3.88, 9.83], [13.55, 13.91, 8.76], [8.45, 9.01, 12.84], [1.32, 13.07, 8.63], [0.22, 11.03, 3.11], [13.35, 13.0, 14.36], [10.27, 5.14, 12.18], [11.18, 3.09, 0.38], [2.96, 14.8, 9.92], [13.34, 14.41, 6.04], [14.78, 10.94, 11.54], [12.79, 8.67, 14.06], [12.76, 2.32, 6.18], [11.97, 10.62, 1.69], [7.69, 2.78, 12.92], [9.22, 10.52, 1.18], [1.02, 6.04, 0.41], [8.58, 8.2, 10.15], [5.06, 7.96, 0.28], [6.16, 6.81, 10.35], [4.05, 9.59, 11.82], [10.45, 14.49, 1.25], [0.11, 14.65, 2.57], [0.98, 7.13, 11.33], [2.64, 0.78, 1.99], [11.07, 9.37, 7.56], [12.02, 9.19, 10.46], [11.24, 1.84, 9.87], [7.94, 3.11, 0.8], [4.18, 3.48, 8.8], [11.99, 6.09, 0.22], [7.45, 6.88, 14.23]]}}, "density": {"method": "The volume that VASP's r²SCAN+rVV10 gave after the learned potential's quench.", "known_error": "It was about 4% under the measured density in 32 chalcogenide glasses and films.", "g_per_cm3": 4.83}, "thermal_conductivity": {"method": "Calculated by the harmonic theory of Allen and Feldman, in r²SCAN+rVV10 without spin, by our plane-wave PAW DFT code. That relaxed the cell's atoms again at its volume, to 0.003 eV/Å, and found its force constants by perturbation theory, at 300 eV and Γ. They were interpolated to 4×4×4 wavevectors, with the long-ranged forces of the Born charges. A mode's diffusivity sums its couplings to the others by the heat flux, and we gave that sum's delta function a Gaussian's standard deviation of 0.33 meV, which is four spacings of the lower half of the modes. The modes have Bose–Einstein statistics, and the structure is frozen at every temperature. Anharmonicity, the long free paths of sound waves, any electrons' heat and a film's interfaces are left out.", "known_error": "It usually reads low, and it failed its check on changes. For about 35 chalcogenide glasses and films at room temperature, it gave a median of about 0.75 of the measured value, and 0.6 to 1.15 for eight in ten. Most bulk selenides read about 0.7, as did Ge₂Sb₂Te₅, the best-measured film, while one laboratory's films and two Te-rich glasses mostly read high. It followed the changes among bulk Ge–Ga–Se glasses, but among like tellurides it did worse than assuming none. Other temperatures are unchecked, and many such glasses soften or crystallise below 600 K.", "at_300_k_w_per_m_k": 0.12, "along_x_y_and_z_at_300_k_w_per_m_k": [0.118, 0.11, 0.132], "by_temperature_w_per_m_k": {"100 K": 0.111, "150 K": 0.116, "200 K": 0.118, "250 K": 0.119, "300 K": 0.12, "400 K": 0.12, "500 K": 0.121, "600 K": 0.121}}, "dielectric_response": {"method": "Perturbation theory in r²SCAN+rVV10 by our DFT code, on one shifted k-point, with the ions' part from the harmonic modes at Γ. One soft mode can dominate that part in a cell.", "known_error": "These weren't checked against measurements, and defect levels in a quenched cell's gap can inflate them. In 99 chalcogenide cells the electronic constant was a median 6% above that of a method in VASP, and the static one 9%. In this cell, the program warned that the k-points may be too few for this response.", "electronic_dielectric_constant": 9.98, "static_dielectric_constant": 16.0, "mean_born_charges_e": {"Ge": 2.33, "Se": -1.52, "Te": -0.02}}, "run_times": ["r²SCAN+rVV10 relaxation, perturbation theory with a field and Allen–Feldman sums in our DFT code (100 atoms): 2,712 s on 16 vCPUs (AMD EPYC)."]}